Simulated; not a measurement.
{"formula": "TiSnO4", "space_group": "I4_1md", "property": "surface energy and band edges", "of": {"face": "(1 1 0)", "termination": "2 O, with TiSn at 0.91 Å beneath it as cut"}, "method": {"name": "r²SCAN on a slab, with HSE06 for the band edges that are marked so", "program": "dft", "known_error": "In our tests on ten faces, ionisation energies were on average 0.4 eV off in HSE06 and 0.8 in r²SCAN, and up to 1.1 and 1.7 too low (MgO), and seven faces' affinities 0.3 and 0.4 eV off on average, and up to 0.9 and 1.2; the surface energy is untested."}, "notes": ["The cut breaks 6.9 Sn–O (2.03 Å) and 6.9 Ti–O (2.01 Å) bonds per nm², for the two new faces together.", "The slab is bare and stoichiometric. A learned potential (PET-OMat) chose its cut and starting positions, from which r²SCAN relaxed it, with its middle held. A reconstruction may have been missed.", "The values leave out spin–orbit coupling.", "The remaining notes are on the crystal's structure and ground state.", "The gap in r²SCAN is typically 20 to 30% too narrow, by our tests."], "values": {"surface_energy_J_per_m2": 1.12, "ionisation_energy_eV": 7.88, "electron_affinity_eV": 5.68, "ionisation_energy_hse06_eV": 8.7, "electron_affinity_hse06_eV": 5.26, "gap_at_face_eV": 2.2, "tensile_surface_stress_averaged_over_directions_N_per_m": 0.6, "outer_atoms_move_out_from_slab_middle_A": {"O": 0.08}}, "structure": {"cell": {"a": 6.618, "c": 6.177}, "sites": [["Ti", "4a", 0, 0, 0], ["Sn", "4a", 0, 0, 0.4978], ["O", "8b", 0, 0.1932, 0.7589], ["O", "8b", 0, 0.1965, 0.2363]], "relaxed_in": "r²SCAN", "starting_structure": "a calculated one from the Alexandria database", "slab": {"atoms": 60, "thickness_A": 23.4, "surface_cell": {"a": 5.61, "b": 5.61, "gamma": 113.2}}}, "ground_state": {"method": "r²SCAN", "program": "dft", "energy_above_hull_meV_per_atom": 49, "magnetic_order": "none"}, "notes_on_the_results": {"notes": ["The remaining notes are on the crystal's structure and ground state.", "Another structure of this formula, one from the Materials Project in space group Cmmm, lies 24 meV per atom below the crystal."]}, "run_times": {"this_property": ["The learned potential PET-OMat, first guess at the structure, which DFT may not use (12 atoms): 11 s on 4 vCPUs (Intel Xeon).", "The learned potential PET-OMat, screening and relaxations of candidate slabs, 2 runs (at most 128 atoms): 58 s (1 face) and 5.8 min (13 faces) on 16 vCPUs.", "r²SCAN relaxation in a fixed cell, 4 runs (9 k-points, cell with vacuum): from 23 s (36 atoms, 7 steps) to 47 s (60 atoms, 7 steps) on 16 vCPUs (AMD EPYC), summing to 2.4 min.", "r²SCAN single point, 3 runs (16 k-points, cell with vacuum): from 26 s (48 atoms) to 41 s (72 atoms) on 16 vCPUs (AMD EPYC), summing to 1.7 min.", "r²SCAN single point, 5 runs: from 11 s (12 atoms, 128 k-points) to 63 s (36 atoms, 16 k-points, cell with vacuum) on 4 vCPUs (AMD EPYC), summing to 2.6 min.", "r²SCAN single point with band energies, 2 runs (16 k-points, cell with vacuum): 69 s (72 atoms, bands at 16 k-points) and 82 s (60 atoms, bands at 38 k-points) on 16 vCPUs (AMD EPYC).", "r²SCAN single point with band energies (12 atoms, 4×4×4 k-mesh, bands at 1 k-point): 7 s on 4 vCPUs (AMD EPYC).", "HSE06 single point (12 atoms, 4×4×4 k-mesh): 13 s on 16 vCPUs (AMD EPYC).", "HSE06 single point, 2 runs (cell with vacuum): 4.2 min (48 atoms, 4 k-points) and 5.9 min (36 atoms, 9 k-points) on 16 vCPUs (AMD EPYC).", "Together these used 6.5 vCPU-hours.", "These runs were for 2 cuts of its faces together."]}}